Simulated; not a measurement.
{"formula": "TaSb2", "space_group": "C2/m", "property": "phonon-limited electrical resistivity", "method": {"name": "An attempt at harmonic phonons and their coupling to the electrons by linear response in PBEsol, with spin–orbit coupling, and then at the Boltzmann equation, whose result our own script scales to the converged plasma energy", "program": "dft"}, "notes": ["The second relaxation has no spin–orbit coupling.", "It's in PBEsol since we don't run r²SCAN's linear response with spin–orbit coupling."], "caution": "Some of these results are doubtful; see the notes after them.", "values": {"resistivity_300K_microohm_cm": null}, "structure": {"cell": {"a": 10.271, "b": 3.69, "c": 8.356, "beta": 120.48}, "sites": [["Ta", "4i", 0.151, 0, 0.1893], ["Sb", "4i", 0.1483, 0, 0.5347], ["Sb", "4i", 0.4048, 0, 0.11]], "relaxed_in": "r²SCAN", "starting_structure": "a calculated one from the Materials Project"}, "ground_state": {"method": "r²SCAN", "program": "dft", "energy_above_hull_meV_per_atom": 0, "magnetic_order": "none"}, "notes_on_the_results": {"notes": ["No value is given. It is a semimetal or a poor metal, with a plasma energy of 1.4 eV in PBEsol, whose few carriers depend too much on the functional and the mesh.", "The run's numbers follow all the same. They may be far off.", "The DFT code relaxed the crystal again in PBEsol, where its volume is 2.8% smaller. Linear response gave its harmonic phonons and their coupling to the electrons, with spin–orbit coupling, on a mesh that stands for a supercell 12 Å wide. The electrons' smearing of 0.4 eV, with which the phonons were calculated, can hide a weak charge-density wave. For the sums over the Fermi surface, the phonons and their coupling were interpolated onto a much denser mesh.", "By the Boltzmann equation, phonons give a perfect crystal 57.7 μΩ cm at 300 K, as the inverse of its mean conductivity. Its principal values are 46.0 at 18° to a, 52.4 along b and 89.6 at 13° to c.", "Carriers, in PBEsol: a plasma energy of 1.36 eV, 0.14 states per eV per atom at the Fermi level, and a root mean square speed of 0.33 × 10⁶ m/s. The plasma energy is a root mean square over directions. Its principal values are 1.08 at 12° to c, 1.44 along b and 1.53 at 18° to a.", "Scattering: λ = 0.10, and λ_tr = 0.10 with each collision counted by how much it turns the current. Half of λ_tr comes from phonons under 15.3 meV. The lifetime, by Drude's formula, is 45.6 fs.", "In μΩ cm, the resistivity is 1207 λ_tr over the square of the plasma energy in eV, times 0.97 for how fully 300 K excites the phonons, and times 0.95 for the rest: the current favours the states that scatter least, and the bands change within kT of the Fermi level. With only the temperature and the phonons' excitation changed, as in Ziman's formula, it rises by 0.355% per K at 300 K, and falls to 9.99 μΩ cm at 77 K, where that formula errs high. Half of the resistivity at 77 K comes from phonons under 13.4 meV.", "The mean free path, weighted by the current, is 18.2 nm. A square wire 8 nm wide along b, the best of three directions at right angles, would have 143 μΩ cm, if its walls scatter every electron diffusely. Wires in other directions may differ: in our two tests on cubic metals, they gave up to 7% more in NiAl, and about twice as much in ReO₃.", "By Drude's formula, the resistivity is scaled from the plasma energy on the Fermi surface's mesh to the converged one. The mean free path isn't scaled, and its change with the mesh isn't given. With an eighth of the points on the mesh for the Fermi surface, the resistivity comes out within 1%, and the wire's differs by under 1%. The full mesh's density of states is within 3% of the converged one. The phonons' own mesh wasn't refined. The phonons were calculated directly at none of the wavevectors that would double the primitive cell, so an instability there could be missed."], "on_the_method": {"known_error": "In our tests on 16 heavy metals it gave 0.6 to 1.3 times the measured resistivities, and typically 0.85 times. Those runs had passed the checks that this one failed."}}, "run_times": {"this_property": ["PBEsol single point, 2 runs (6 atoms): 5 s (72 k-points) and 16 s (756 k-points) on 4 vCPUs (AMD EPYC).", "PBEsol relaxation (6 atoms, 300 k-points, 6 steps): 17 s on 4 vCPUs (AMD EPYC).", "PBEsol+SOC DFPT electron–phonon coupling with its ground state, Boltzmann resistivity and Eliashberg equations (6 atoms, 405 k-points, 15-point q-mesh, 7,680-point fine k- and q-mesh): 6.1 h on 60 vCPUs (Intel Xeon).", "Together these used 367 vCPU-hours."]}}